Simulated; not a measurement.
{"formula": "BaIn4Ge2", "space_group": "P4_2/mnm", "property": "Bader charges", "method": {"name": "r²SCAN, with Bader's analysis of the density", "program": "our DFT code", "known_error": "In our tests on over 100 crystals, our DFT code's and VASP's mean charges of an element differed by 0.01 e in the median, and by about 0.3 e at most, in perchlorates, where our DFT code's match a calculation with all the electrons."}, "notes": ["A Bader charge is not an oxidation state: in a salt it's usually smaller, and in an alloy it also counts how the atoms share the space.", "Our own script averages the atoms' charges, and gives any maximum of the density on a bond between two like atoms of a non-metal or metalloid to those atoms.", "Electrons between the atoms, as in an electride, count as an atom's unless the density has a maximum there."], "structure": {"cell": {"a": 8.918, "c": 4.762}, "sites": [["Ba", "2a", 0, 0, 0], ["In", "8i", 0.1626, 0.5813, 0], ["Ge", "4f", 0.2833, 0.2833, 0]], "relaxed_in": "r²SCAN", "starting_structure": "a calculated one from the Alexandria database"}, "values": {"mean_charges_e": {"Ba": 1.29, "In": 0.06, "Ge": -0.76}, "mean_basin_volumes_Å3": {"Ba": 29.1, "In": 26.1, "Ge": 28.0}}, "ground_state": {"method": "r²SCAN", "program": "our DFT code", "energy_above_hull_meV_per_atom": 138, "magnetic_order": "none"}, "run_times": {"this_property": ["Our DFT code, r²SCAN single point with Bader charges (14 atoms, 224 k-points): 43 s on 4 vCPUs (Intel Xeon)."]}}